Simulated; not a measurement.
{"formula": "NbMnRu2", "space_group": "Fm-3m", "property": "altermagnetism and spin splitting", "method": {"name": "r²SCAN", "program": "dft", "known_error": "Its classing of a given order agreed with a second analysis for all 137 antiferromagnets in our tests, so it is as sure as the calculated order and structure."}, "notes": ["In the calculated order, spins are opposed in half of the Mn–Mn pairs at 4.37 Å and in all at 6.19 Å. The real crystal's pattern can be another.", "The remaining notes are on the crystal's structure and ground state.", "r²SCAN can give a metal moments that are too large, or that the real one lacks, and can choose the wrong order."], "caution": "The crystal's structure or ground state is in some doubt; see the notes after the results.", "structure": {"cell": {"a": 6.186}, "sites": [["Nb", "4a", 0, 0, 0], ["Mn", "4b", 0.5, 0.5, 0.5], ["Ru", "8c", 0.25, 0.25, 0.25]], "relaxed_in": "r²SCAN", "starting_structure": "a calculated one from the Materials Project"}, "values": {"is_altermagnet": false, "largest_spin_moment_within_a_sphere_μB": 3.83}, "ground_state": {"method": "r²SCAN", "program": "dft", "energy_above_hull_meV_per_atom": 0, "magnetic_order": "antiferromagnetic", "kind_of_order_is_decided_in_this_method": false}, "notes_on_the_results": {"notes": ["It isn't an altermagnet, since a translation takes one spin's atoms to the other's, which makes the two spins' bands the same at every k-point. None of the orders that were searched is one.", "The remaining notes are on the crystal's structure and ground state.", "The magnetic order is undecided, since the lowest states are too close to rank with confidence.", "In its magnetic order, a distortion strains the crystal by up to 0.5%, which is averaged out in the structure that is given."]}}